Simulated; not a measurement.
{"formula": "RbAgMnSe2", "space_group": "Cmme", "property": "effective masses", "method": {"name": "r²SCAN+rVV10 without spin–orbit coupling or phonons, as the bare bands' conductivity masses, averaged over each edge's carriers at 300 K", "program": "The DFT code and BoltzTraP2 26.3.1", "known_error": "We have no test on magnets, whose masses depend strongly on the functional."}, "notes": ["A carrier's mass is the harmonic mean over directions.", "The distance to the next band is the least at one k-point, among the states within 0.1 eV of the edge.", "The moments are held in their order, which a real crystal may have lost at 300 K. Another order, even of nearly the same energy, can halve or double a heavy mass.", "The remaining notes are on the crystal's structure and ground state.", "Without a U, the gap in r²SCAN+rVV10 of a compound with moments on an open d shell can be several times too narrow.", "r²SCAN+rVV10 can choose the wrong magnetic order, or give one to a crystal that really has none."], "values": {"electron_mass_mₑ": 0.59, "electron_masses_by_direction_mₑ": {"along a": 0.56, "along b": 0.58, "along c": 0.63}, "electron_density_of_states_mass_mₑ": 0.82, "effective_density_of_conduction_states_at_300_K_per_cm3": 1.9e+19, "distance_to_the_next_conduction_band_of_its_spin_eV": 0.06, "hole_mass_mₑ": 2.0, "hole_masses_by_direction_mₑ": {"along a": 1.2, "along b": 2.6, "along c": 3.3}, "hole_density_of_states_mass_mₑ": 4.0, "effective_density_of_valence_states_at_300_K_per_cm3": 2e+20, "distance_to_the_next_valence_band_of_its_spin_eV": 0.0}, "structure": {"cell": {"a": 5.983, "b": 14.194, "c": 6.275}, "sites": [["Rb", "4g", 0, 0.25, 0.2306], ["Ag", "4c", 0, 0, 0], ["Mn", "4b", 0.25, 0, 0.5], ["Se", "8m", 0, 0.1139, 0.7016]], "relaxed_in": "r²SCAN+rVV10", "starting_structure": "a calculated one from the Alexandria database"}, "ground_state": {"method": "r²SCAN+rVV10", "program": "dft", "energy_above_hull_meV_per_atom": 10, "magnetic_order": "antiferromagnetic"}, "notes_on_the_results": {"notes": ["The magnetic cell is twice as large as the crystal's primitive cell. That folds the bands, so the next band can be the same one, brought from another wavevector."]}, "run_times": {"this_property": ["r²SCAN+rVV10 single point with band energies, 6 runs (20 atoms, 80 k-points, spin-polarised): from 41 s (bands at 28 k-points) to 5.4 min (bands at 320 k-points) on 16 vCPUs, summing to 17 min.", "BoltzTraP2, band interpolation and Boltzmann transport (20 atoms, 18 bands, 586 irreducible k-points): 19 s on 4 vCPUs (AMD EPYC).", "Together these used 4.6 vCPU-hours."]}}